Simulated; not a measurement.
{"material": "amorphous SiO₂/largely crystalline HfO₂ with an oxide layer of 50% Dy and 50% Po", "family": "dipole layers between amorphous silica and largely crystalline hafnia", "design": {"dopant": "Dy", "codopant": "Po", "share": 50}, "added_cations_1e14_per_cm2": {"Dy": 3.63, "Po": 3.63}, "method": "Learned potentials made this structure. NEP89 quenched the two films, and PET-MAD relaxed them, and then, with every mass set to 25 u, melted the middle of the stack at 5000 K, held it at 3200 K for 4.5 ps, cooled it to 1400 K in 9 ps and then to 100 K, and relaxed it. r²SCAN in our DFT code at 500 eV (PAW, Γ point, dipole correction) then relaxed it for up to 12 steps, towards 0.12 eV/Å. Atoms tagged 0 stayed where the potentials put them, and those tagged 2 moved as one body. The undoped stacks' and crystalline oxides' values were calculated beforehand in our DFT code, with the same PAW files. A threshold shift is the vacuum step of a blank, which is the same stack with a layer of HfO₂, less this stack's. The learned potential is poor for open 4f shells, so it melted Y in place of Dy, and only the DFT relaxation tells the two apart. There Dy is trivalent, with its 4f electrons held in the core, so their levels are left out of the gap.", "check_against_measurements": "This method missed its check: for six elements, differences between mean shifts were 0.32 V off, where 0.25 was allowed and predicting no change gives 0.44. That supports a large change's direction, and not its size. The other quantities are unchecked. Measured with Dy alone, in other stacks: about −0.25 V from a 1 nm cap, of which an unknown share reached the interface (Van Elshocht et al., Journal of Vacuum Science and Technology B 27, 209, 2009). No measured shift was compared for Po.", "limits": "There is no silicon channel, gate metal or fixed charge, and the layer was put at the interface by hand. The potentials have no explicit long-range electrostatics. PET-MAD's energies favour large dipoles more than r²SCAN's do, so it probably exaggerates differences between layers. The slab's free faces can set its gap. The melt's height is fixed by an assumed volume for each oxide, which the added thickness mostly repeats.", "note": "This is one small glass. Its step scatters from glass to glass by 0.6 to 1.2 V, depending on the layer, so only the mean of many is a prediction. A state's shares are as our DFT code divides it among the atoms, and another division would give other shares.", "caution": "Some of these results are doubtful; see the notes after them.", "zero_of_the_shifts": "The blank only adds HfO₂ to HfO₂, which should shift nothing, yet its vacuum step lies 0.26 ± 0.05 V from that of the stack with no layer, for an unknown cause. So the zero of these shifts is unsure by about that much, and those from the blank were mostly more negative than the measured ones.", "threshold_shift_of_all_cells_V": {"mean": -0.681, "standard_error": 0.073, "cells": 126, "mean_from_the_stack_with_no_layer": -0.402}, "r2SCAN": {"vacuum_step_hafnia_less_silica_eV": -0.213, "slab_gap_eV": 2.718, "highest_filled_state_shares": {"O": 0.96, "Si": 0.0, "Hf": 0.04, "Po": 0.0, "Dy": 0.0}, "lowest_empty_state_shares": {"O": 0.46, "Si": 0.03, "Hf": 0.0, "Po": 0.5, "Dy": 0.0}, "threshold_shift_V": -0.752, "largest_force_left_eV_per_angstrom": 0.105, "dopants": {"Dy": {"effective_coordination_number": 5.15, "oxygen_bond_angstrom": 2.247, "share_of_its_oxygens_on_Si": 0.55, "share_of_its_oxygens_on_Hf": 0.5}, "Po": {"effective_coordination_number": 4.05, "oxygen_bond_angstrom": 2.088, "share_of_its_oxygens_on_Si": 0.56, "share_of_its_oxygens_on_Hf": 0.44}}, "Si_O_Si_bridges": 38, "oxygens_on_one_Si": 21, "O_O_bonds": 0}, "HSE06_on_that_structure": {"vacuum_step_hafnia_less_silica_eV": -0.271, "slab_gap_eV": 3.681}, "structure_from_the_learned_potentials": {"cell_angstrom": [10.5, 10.5, 29.0], "elements": "O Si Si Si O O O Si O O O O O O O Si O O Si Si O O Si O O Si O O Si O Si O Si O Si O O O Si O O O O O Si Si O O O Si O O O O Si O O Si O O O O O Si O Si O Si Si Si O O O O Hf O O O Hf Hf O Hf O Hf Hf O O Hf O O O O Hf O O O O Hf Hf O O O Hf O O Hf O O O O Hf O Hf Hf O O Hf Hf Hf O O O O O O O O O Hf O O Hf Hf Hf Hf O O O O Hf O O O O O O O Po O O O Dy Dy O Dy Dy O O Po Po O Po O O O O", "tags": "0001010110010101001110110111000101111000000100001001010101111010110001011212121111122222121211121222222211212221121212112122121111212212112221111111111111111111111111", "positions_angstrom": [[7.743, 0.365, 5.383], [9.655, 6.299, 8.002], [7.18, 1.645, 6.258], [8.789, 6.598, 11.092], [1.966, 5.513, 5.585], [2.465, 3.354, 9.504], [10.245, 7.582, 7.217], [2.379, 9.646, 10.128], [1.017, 9.344, 10.993], [6.762, 8.245, 5.188], [7.498, 1.3, 7.836], [8.866, 5.066, 11.663], [8.402, 5.485, 7.351], [6.128, 9.348, 15.799], [0.429, 5.288, 7.923], [7.014, 10.432, 11.535], [3.124, 0.401, 6.609], [3.268, 7.054, 7.347], [8.262, 4.282, 13.016], [5.884, 4.471, 18.824], [3.234, 0.595, 15.848], [9.973, 4.476, 5.631], [3.9, 7.072, 10.726], [4.8, 6.942, 12.054], [5.882, 6.712, 7.176], [2.638, 2.98, 13.962], [7.299, 7.122, 11.367], [7.153, 10.084, 9.943], [1.796, 0.036, 7.479], [5.55, 1.588, 6.059], [4.544, 6.226, 7.934], [3.542, 8.654, 10.622], [3.195, 3.532, 8.026], [9.231, 6.637, 9.531], [0.596, 8.477, 12.334], [8.434, 0.127, 12.165], [7.088, 5.506, 18.347], [1.057, 1.199, 8.374], [6.973, 10.341, 8.385], [4.412, 6.795, 5.049], [4.245, 4.676, 7.552], [9.366, 8.758, 5.197], [4.045, 2.17, 8.134], [6.602, 4.018, 12.721], [7.913, 9.271, 5.778], [8.308, 4.665, 5.954], [7.144, 5.593, 5.15], [2.264, 9.379, 8.525], [7.828, 3.428, 16.255], [2.872, 6.86, 5.77], [5.365, 10.351, 8.027], [4.813, 6.572, 9.472], [7.734, 9.245, 7.426], [0.472, 2.207, 10.773], [6.051, 6.814, 5.564], [9.012, 2.874, 13.202], [7.751, 3.126, 5.928], [6.218, 7.62, 12.46], [2.679, 0.749, 10.36], [6.597, 3.908, 20.213], [4.151, 2.255, 13.592], [1.903, 3.441, 7.014], [9.539, 9.559, 18.23], [0.908, 4.65, 6.491], [2.697, 6.022, 10.694], [6.826, 2.276, 16.851], [0.64, 10.018, 6.508], [0.274, 8.526, 6.017], [4.538, 0.976, 7.177], [1.638, 1.923, 9.751], [1.712, 7.989, 5.379], [6.151, 9.252, 12.294], [2.732, 3.524, 15.499], [2.202, 5.764, 22.13], [0.344, 3.981, 18.595], [10.176, 2.269, 21.923], [5.616, 3.462, 17.565], [2.203, 9.264, 22.132], [2.632, 9.23, 19.846], [2.734, 5.747, 19.844], [4.403, 4.922, 19.204], [8.327, 5.863, 19.967], [5.263, 7.227, 17.277], [3.669, 9.263, 23.53], [6.333, 0.52, 22.428], [7.449, 2.271, 22.131], [4.921, 5.769, 21.946], [6.333, 7.518, 22.428], [2.89, 4.093, 12.734], [4.964, 0.517, 23.903], [9.171, 3.962, 19.914], [7.779, 4.02, 23.947], [8.337, 9.524, 20.086], [1.403, 4.268, 20.313], [1.941, 5.334, 18.018], [7.446, 9.27, 22.133], [3.699, 8.854, 14.735], [3.669, 2.263, 23.53], [8.926, 2.268, 23.511], [10.218, 7.519, 23.878], [7.778, 0.521, 23.946], [10.174, 5.768, 21.923], [3.668, 5.763, 23.528], [4.921, 9.269, 21.947], [9.435, 0.727, 19.971], [0.47, 0.681, 18.522], [2.521, 7.513, 23.946], [0.926, 5.181, 14.131], [2.521, 4.013, 23.946], [4.964, 7.515, 23.903], [1.089, 0.514, 22.411], [6.381, 7.22, 14.002], [0.054, 7.764, 18.225], [1.089, 4.013, 22.408], [7.061, 9.308, 18.48], [2.52, 0.513, 23.951], [5.389, 8.189, 18.951], [8.926, 5.767, 23.51], [1.762, 5.543, 15.888], [9.764, 5.844, 18.374], [10.219, 4.015, 23.879], [9.175, 7.668, 19.904], [10.216, 0.518, 23.879], [4.964, 4.017, 23.904], [9.697, 2.305, 17.937], [4.922, 2.27, 21.947], [0.303, 0.492, 16.364], [8.0, 0.99, 16.075], [4.932, 7.407, 15.362], [0.005, 4.324, 16.484], [2.204, 2.262, 22.132], [7.94, 9.521, 16.756], [1.088, 7.514, 22.408], [8.925, 9.268, 23.511], [8.058, 2.197, 19.968], [7.448, 5.769, 22.131], [1.314, 7.469, 19.992], [1.418, 1.993, 13.753], [7.779, 7.518, 23.945], [6.333, 4.019, 22.429], [10.174, 9.268, 21.923], [8.793, 7.778, 16.54], [6.946, 0.492, 20.483], [7.128, 1.734, 18.33], [4.245, 9.823, 18.921], [3.796, 7.492, 19.997], [3.537, 6.086, 15.297], [4.888, 0.146, 14.721], [9.798, 7.569, 11.919], [1.713, 2.333, 18.249], [6.018, 1.244, 11.714], [8.536, 5.594, 16.333], [10.262, 1.204, 12.478], [1.5, 0.343, 20.274], [3.586, 2.391, 17.144], [1.605, 9.449, 15.519], [8.37, 5.26, 14.257], [0.458, 9.556, 13.533], [1.309, 5.381, 12.14], [5.07, 3.024, 11.898], [1.701, 7.359, 12.749], [9.714, 2.301, 15.799], [1.578, 9.357, 18.093], [5.52, 1.664, 16.073], [6.684, 7.425, 20.344], [1.001, 7.391, 16.376]]}, "structure_after_r2SCAN": {"cell_angstrom": [10.5, 10.5, 29.0], "elements": "O Si Si Si O O O Si O O O O O O O Si O O Si Si O O Si O O Si O O Si O Si O Si O Si O O O Si O O O O O Si Si O O O Si O O O O Si O O Si O O O O O Si O Si O Si Si Si O O O O Hf O O O Hf Hf O Hf O Hf Hf O O Hf O O O O Hf O O O O Hf Hf O O O Hf O O Hf O O O O Hf O Hf Hf O O Hf Hf Hf O O O O O O O O O Hf O O Hf Hf Hf Hf O O O O Hf O O O O O O O Po O O O Dy Dy O Dy Dy O O Po Po O Po O O O O", "tags": "0001010110010101001110110111000101111000000100001001010101111010110001011212121111122222121211121222222211212221121212112122121111212212112221111111111111111111111111", "positions_angstrom": [[7.743, 0.365, 5.383], [9.655, 6.299, 8.002], [7.18, 1.645, 6.258], [8.864, 6.585, 11.104], [1.966, 5.513, 5.585], [2.472, 3.353, 9.501], [10.245, 7.582, 7.217], [2.421, 9.645, 10.125], [1.087, 9.31, 11.012], [6.762, 8.245, 5.188], [7.498, 1.3, 7.836], [8.962, 5.053, 11.662], [8.402, 5.485, 7.351], [6.268, 9.318, 15.778], [0.429, 5.288, 7.923], [7.085, 10.428, 11.504], [3.124, 0.401, 6.609], [3.268, 7.054, 7.347], [8.388, 4.258, 13.029], [6.087, 4.427, 18.761], [3.426, 0.564, 15.85], [9.973, 4.476, 5.631], [3.943, 7.092, 10.716], [4.876, 6.94, 12.019], [5.882, 6.712, 7.176], [2.79, 2.97, 13.898], [7.375, 7.12, 11.334], [7.212, 10.05, 9.921], [1.796, 0.036, 7.479], [5.55, 1.588, 6.059], [4.544, 6.226, 7.934], [3.615, 8.682, 10.603], [3.195, 3.532, 8.026], [9.282, 6.631, 9.536], [0.677, 8.448, 12.364], [8.502, 0.127, 12.143], [7.298, 5.448, 18.284], [1.057, 1.199, 8.374], [6.973, 10.341, 8.385], [4.412, 6.795, 5.049], [4.245, 4.676, 7.552], [9.366, 8.758, 5.197], [4.045, 2.17, 8.134], [6.736, 3.964, 12.725], [7.913, 9.271, 5.778], [8.308, 4.665, 5.954], [7.144, 5.593, 5.15], [2.264, 9.379, 8.525], [8.026, 3.372, 16.202], [2.872, 6.86, 5.77], [5.365, 10.351, 8.027], [4.841, 6.567, 9.461], [7.734, 9.245, 7.426], [0.479, 2.214, 10.768], [6.051, 6.814, 5.564], [9.165, 2.862, 13.206], [7.751, 3.126, 5.928], [6.293, 7.624, 12.422], [2.69, 0.754, 10.347], [6.78, 3.837, 20.137], [4.305, 2.25, 13.517], [1.903, 3.441, 7.014], [9.723, 9.542, 18.144], [0.908, 4.65, 6.491], [2.709, 6.083, 10.686], [7.015, 2.235, 16.8], [0.64, 10.018, 6.508], [0.274, 8.526, 6.017], [4.538, 0.976, 7.177], [1.642, 1.922, 9.748], [1.712, 7.989, 5.379], [6.215, 9.256, 12.263], [2.912, 3.485, 15.438], [2.377, 5.703, 22.063], [0.538, 3.938, 18.564], [10.35, 2.208, 21.857], [5.82, 3.403, 17.515], [2.378, 9.203, 22.066], [2.827, 9.164, 19.788], [2.939, 5.695, 19.808], [4.609, 4.896, 19.124], [8.529, 5.824, 19.944], [5.411, 7.152, 17.22], [3.844, 9.202, 23.464], [6.508, 0.459, 22.362], [7.623, 2.21, 22.064], [5.096, 5.708, 21.88], [6.508, 7.457, 22.362], [3.009, 4.098, 12.667], [5.139, 0.456, 23.836], [9.362, 3.915, 19.866], [7.954, 3.959, 23.88], [8.533, 9.494, 20.048], [1.615, 4.201, 20.25], [2.158, 5.274, 17.959], [7.621, 9.208, 22.067], [3.841, 8.828, 14.711], [3.844, 2.202, 23.464], [9.1, 2.207, 23.444], [10.393, 7.457, 23.811], [7.952, 0.46, 23.879], [10.349, 5.706, 21.857], [3.843, 5.702, 23.462], [5.095, 9.208, 21.88], [9.636, 0.68, 19.914], [0.675, 0.637, 18.471], [2.696, 7.452, 23.88], [1.041, 5.094, 14.118], [2.696, 3.952, 23.88], [5.139, 7.454, 23.837], [1.264, 0.452, 22.345], [6.499, 7.211, 13.95], [0.227, 7.731, 18.183], [1.264, 3.952, 22.342], [7.243, 9.215, 18.452], [2.695, 0.452, 23.885], [5.58, 8.103, 18.902], [9.1, 5.706, 23.444], [1.926, 5.509, 15.869], [9.972, 5.799, 18.335], [10.394, 3.954, 23.812], [9.36, 7.635, 19.825], [10.391, 0.457, 23.812], [5.139, 3.956, 23.838], [9.894, 2.266, 17.906], [5.096, 2.209, 21.881], [0.552, 0.512, 16.308], [8.222, 0.915, 15.989], [5.058, 7.367, 15.321], [0.194, 4.269, 16.443], [2.378, 2.201, 22.066], [8.103, 9.472, 16.73], [1.263, 7.453, 22.342], [9.1, 9.206, 23.444], [8.246, 2.144, 19.922], [7.623, 5.708, 22.065], [1.506, 7.406, 19.916], [1.575, 1.976, 13.681], [7.954, 7.457, 23.879], [6.508, 3.958, 22.363], [10.349, 9.207, 21.857], [8.95, 7.73, 16.497], [7.14, 0.436, 20.416], [7.353, 1.653, 18.253], [4.429, 9.731, 18.84], [3.991, 7.435, 19.971], [3.681, 6.038, 15.192], [5.056, 0.101, 14.718], [9.885, 7.54, 11.928], [1.908, 2.291, 18.188], [6.103, 1.259, 11.594], [8.717, 5.541, 16.343], [10.359, 1.17, 12.487], [1.705, 0.285, 20.2], [3.775, 2.374, 17.096], [1.782, 9.405, 15.518], [8.498, 5.254, 14.248], [0.548, 9.545, 13.542], [1.4, 5.366, 12.164], [5.22, 3.029, 11.878], [1.774, 7.33, 12.797], [9.905, 2.262, 15.791], [1.76, 9.296, 18.021], [5.727, 1.637, 15.988], [6.871, 7.318, 20.283], [1.166, 7.339, 16.318]]}, "notes_on_the_results": {"known_limit": "Where our DFT code holds a lanthanide's 4f shell in the core, it uses pslibrary's PAW files with an added f projector. That projector was set by agreement with VASP, so a repeat in VASP isn't wholly independent. "}, "run_times": ["melt and quench of 2 cells with the learned potential PET-MAD, 64 runs (166 atoms): 2,064 to 7,037 s each on 4 vCPUs (AMD EPYC, Intel Xeon).", "r²SCAN relaxation in our DFT code, 128 runs (166 atoms): 518 to 2,985 s each on 16 vCPUs (AMD EPYC, Intel Xeon).", "HSE06 single point in our DFT code, 4 runs (166 atoms): 875 to 1,582 s each on 16 vCPUs (AMD EPYC, Intel Xeon)."]}